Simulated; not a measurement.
{"formula": "(C2H5N4)(NO3)", "space_group": "Cc", "property": "relaxed structure and formation energy", "method": {"name": "r²SCAN+rVV10", "program": "dft", "known_error": "On molecular and organic crystals with hydrogen in our tests, none with a Hubbard U, it put 14 formation energies 0.1 eV per atom below their measured enthalpies, and made volumes 5% too small, on average. Its competing phases and elements may have used any of our builds. Put on one zero, their energies agreed within 0.13 meV per atom in nine of ten, but about one magnetic run in fifty ended in another state."}, "notes": ["The hull is built from a list of measured and predicted phases of these elements, in the same method. Most of those were relaxed by a learned potential and then loosely by DFT, which in a few left the potential's cell as it was.", "The formation energy leaves out zero-point energy, which matters with so much hydrogen, and in our tests those of compounds rich in N–H bonds lay 0.06 to 0.19 eV per atom below their measured enthalpies.", "The cohesive energy is relative to free atoms, and not to free molecules.", "An organic compound can lie far above the hull and still keep, since its bonds change only over high barriers.", "A label such as C1 counts that element's sites, in the structure's order.", "The formation energy is relative to graphite, H₂ molecules, O₂ molecules and N₂ molecules.", "Our list of phases has no other structure of this formula, so none was compared.", "In a crystal of molecules, the gap in r²SCAN+rVV10 was typically 35 to 45% narrower than by G₀W₀ in our tests."], "structure": {"cell": {"a": 9.526, "b": 5.01, "c": 11.626, "beta": 97.23}, "sites": [["C", "4a", 0, 0.1442, 0], ["C", "4a", 0.1917, 0.1788, 0.9176], ["H", "4a", 0.05, 0.4863, 0.1042], ["H", "4a", 0.109, 0.2516, 0.315], ["H", "4a", 0.2683, 0.1394, 0.8591], ["H", "4a", 0.3981, 0.419, 0.5218], ["H", "4a", 0.4518, 0.3916, 0.7864], ["O", "4a", 0.3012, 0.3041, 0.2653], ["O", "4a", 0.3134, 0.0664, 0.6692], ["O", "4a", 0.4904, 0.212, 0.1876], ["N", "4a", 0.023, 0.185, 0.3512], ["N", "4a", 0.0708, 0.0338, 0.9196], ["N", "4a", 0.0776, 0.3461, 0.0437], ["N", "4a", 0.1982, 0.3705, 0.9943], ["N", "4a", 0.3667, 0.1476, 0.2069]], "relaxed_in": "r²SCAN+rVV10", "before_relaxation": {"source": "a measured one from the Crystallography Open Database", "space_group": "Cc", "cell": {"a": 9.62, "b": 5.279, "c": 11.895, "beta": 96.67}, "sites": [["C", "4a", 0, 0.1606, 0], ["C", "4a", 0.1825, 0.2065, 0.9127], ["H", "4a", 0.0498, 0.4678, 0.0905], ["H", "4a", 0.0926, 0.2537, 0.3306], ["H", "4a", 0.2476, 0.1793, 0.8619], ["H", "4a", 0.417, 0.3978, 0.5237], ["H", "4a", 0.4602, 0.4027, 0.7891], ["O", "4a", 0.2994, 0.2738, 0.2651], ["O", "4a", 0.3144, 0.0676, 0.6671], ["O", "4a", 0.4833, 0.2039, 0.1829], ["N", "4a", 0.0193, 0.1511, 0.3543], ["N", "4a", 0.0679, 0.0606, 0.9198], ["N", "4a", 0.0728, 0.3575, 0.0393], ["N", "4a", 0.1893, 0.3902, 0.9864], ["N", "4a", 0.3639, 0.1344, 0.2052]]}}, "values": {"formation_energy_eV_per_atom": -0.157, "energy_above_hull_meV_per_atom": 498, "cohesive_energy_eV_per_atom": 4.13, "band_gap_eV": 4.0, "gap_is_direct": false, "least_direct_gap_eV": 4.04, "density_g_per_cm3": 1.78, "volume_Å3_per_atom": 9.17, "magnetic_order": "none", "dimensions_of_bonding": 0, "is_polar": true, "nearest_neighbours_Å": {"H–N": 1.02, "C–H": 1.08, "O–N": 1.24, "C–N": 1.31}, "neighbours": {"C1 and C2": "1 H at 1.08 Å and 2 N at 1.31 to 1.36 Å (N–C–N 106 to 110°)", "H1": "1 N at 1.05 Å, facing 1 O at 1.64 Å (N–H···O 173°)", "H2 and H5": "1 N at 1.02 Å, facing 1 O at 2.00 to 2.09 Å (N–H···O 138 to 166°)", "H3 and H4": "1 C at 1.08 Å", "O1, O2 and O3": "1 N at 1.24 to 1.27 Å", "N1": "2 H at 1.02 Å (108° apart) and 1 N at 1.40 Å", "N2": "2 C at 1.34 and 1.36 Å and 1 N at 1.40 Å", "N3": "1 H at 1.05 Å, 1 C at 1.32 Å and 1 N at 1.35 Å (C–N–N 112°)", "N4": "1 C at 1.31 Å and 1 N at 1.35 Å (C–N–N 105°)", "N5": "3 O (1 at 1.24, 1 at 1.25 and 1 at 1.27 Å)"}, "lowest_mixture_of_other_formulas": [{"formula": "NH4HCO3", "space_group": "Pccn", "share_of_atoms": 0.667, "formation_energy_eV_per_atom": -0.965, "structure_is_from": "the Materials Project"}, {"formula": "N2", "space_group": "P4_2/mnm", "share_of_atoms": 0.267, "formation_energy_eV_per_atom": -0.047, "structure_is_from": "the Materials Project"}, {"formula": "C", "share_of_atoms": 0.067}], "energy_above_that_mixture_meV_per_atom": 498}, "measured": ["Measured at an unlisted temperature: a = 9.620 Å, b = 5.279 Å, c = 11.895 Å and β = 96.67° (Acta Crystallographica E, 2011; COD 2228933). The relaxed volume is 8.3% smaller. In the measured cell, the relaxed fractional coordinates put every atom but H within 0.19 Å of its measured place, and every H within 0.28 Å. A measured place of H is often rough, above all where it was found with X-rays, which hardly see H and put it too near the atom that it is bonded to.", "Measured: volume 10.00 Å³/atom (293 K, diffraction)."], "notes_on_the_results": {"notes": ["DFT reaches this structure both by itself and after a learned potential has taken the relaxation's first steps. No distortion of lower symmetry was looked for, except any that an order of spins or orbitals brings, so the crystal may be unstable against one.", "Its volume ends 8% smaller than in the measured structure from which it began. The calculation leaves out thermal and zero-point expansion.", "The strongest bonds, judged by their lengths, form separate C₂H₅N₄ and NO₃ groups, and the shortest contact between those is H–O at 1.64 Å. Between atoms other than H it is O–N at 2.68 Å.", "No moments survive from a start with parallel spins.", "The band gap is indirect, from Γ to the zone-boundary point k = (0.5, 0.5, −0.5). The least direct gap lies at the zone-boundary point k = (0.5, 0.5, −0.5). Here k is in the reciprocal axes of the conventional cell."]}, "run_times": {"relaxation_and_ground_state": ["The learned potential PET-MAD, first guess at the structure, which DFT may not use (30 atoms): 26 s on 4 vCPUs (AMD EPYC).", "r²SCAN+rVV10 single point, 2 runs (30 atoms, 30 k-points, spin-polarised): 9 to 10 s each on 16 vCPUs (AMD EPYC).", "r²SCAN+rVV10 relaxation, 4 runs (30 atoms): from 9 s (24 k-points, 11 steps) to 17 s (24 k-points, 8 steps) on 16 vCPUs (AMD EPYC), summing to 52 s.", "r²SCAN+rVV10 single point with band energies, 2 runs (30 atoms, 50 k-points): 10 s (bands at 28 k-points) and 12 s (bands at 78 k-points) on 16 vCPUs (AMD EPYC).", "Together these used 27 vCPU-minutes."]}}